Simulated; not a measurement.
{"formula": "Ba2GaHP4O14", "space_group": "P-1", "property": "phonon spectrum", "method": {"name": "harmonic phonons by finite displacements in r²SCAN", "program": "Our DFT code for the forces and phonopy 4.13 for the interpolation, with our own scripts for the force constants and sums", "known_error": "In our tests of r²SCAN, 11 of 136 crystals with a measured structure had an imaginary mode, and in 7 crystals whose lowest mode was at 20i to 73i cm⁻¹, VASP's lay within 9 cm⁻¹ of it."}, "notes": ["The force constants are from frozen waves at 8 distinct wavevectors, on a superlattice that is at least 9 Å across.", "The LO–TO splitting is from Born charges and ε∞ found by perturbation theory in our DFT code with r²SCAN.", "The optical frequencies at Γ are without the shift of the longitudinal modes.", "The zone's boundary is listed only where a wave doubles the cell.", "The dispersion's lines are in the reciprocal axes of the conventional cell, and run from Γ up to the wave that doubles the primitive cell. A point with * is interpolated, which is least sure for the lowest branches, and can make a real mode imaginary. At ζ = 0 the longitudinal modes have their shift for that direction. On a superlattice under 10 Å across, a low mode with * can be off by half or more, as one was in our test of HfVGe.", "A negative frequency is an imaginary one.", "Wavevectors q are in the reciprocal axes of the conventional cell.", "The remaining notes are on the crystal's structure and ground state.", "The gap in r²SCAN is typically 20 to 30% too narrow, by our tests."], "caution": "Some of these results are doubtful; see the notes after them.", "structure": {"cell": {"a": 4.796, "b": 7.635, "c": 8.546, "alpha": 107.99, "beta": 97.06, "gamma": 106.26}, "sites": [["Ba", "2i", 0.1582, 0.4728, 0.7411], ["Ga", "1a", 0, 0, 0], ["H", "1b", 0, 0, 0.5], ["P", "2i", 0.3757, 0.1698, 0.375], ["P", "2i", 0.4491, 0.8165, 0.1383], ["O", "2i", 0.1546, 0.1482, 0.4888], ["O", "2i", 0.2235, 0.1316, 0.8682], ["O", "2i", 0.2552, 0.2031, 0.2158], ["O", "2i", 0.2559, 0.8387, 0.9945], ["O", "2i", 0.3317, 0.671, 0.5304], ["O", "2i", 0.3357, 0.6119, 0.1401], ["O", "2i", 0.4176, 0.9586, 0.3131]], "relaxed_in": "r²SCAN", "starting_structure": "a measured one from the Crystallography Open Database"}, "values": {"has_imaginary_modes": true, "most_imaginary_frequency_cm-1": -621, "most_imaginary_at": "q = (1/2, 1/2, 0)", "highest_frequency_cm-1": 1456, "optical_frequencies_at_gamma_cm-1": [-596, 70, 80, 81, 97, 102, 111, 118, 131, 144, 157, 164, 177, 181, 205, 210, 216, 217, 238, 248, 266, 274, 292, 298, 302, 345, 346, 350, 362, 382, 409, 413, 453, 481, 485, 514, 528, 555, 561, 574, 582, 587, 593, 608, 630, 732, 754, 941, 957, 997, 1008, 1027, 1055, 1075, 1082, 1095, 1111, 1119, 1138, 1157, 1180, 1185, 1442], "highest_longitudinal_frequency_at_gamma_cm-1": 1455, "frequencies_at_zone_boundary_cm-1": {"q = (1/2, 1/2, 0)": [-621, 66, 70, 84, 88, 93, 93, 105, 117, 126, 129, 133, 136, 156, 156, 170, 192, 212, 213, 223, 226, 245, 261, 269, 282, 292, 306, 313, 322, 338, 347, 357, 380, 387, 407, 451, 477, 482, 523, 525, 564, 564, 576, 588, 592, 608, 615, 626, 741, 742, 947, 951, 1002, 1010, 1027, 1035, 1082, 1094, 1114, 1118, 1124, 1141, 1164, 1194, 1216, 1438], "q = (1/2, 1/2, 1/2)": [-621, 62, 66, 81, 82, 90, 92, 95, 114, 116, 129, 137, 149, 157, 170, 183, 189, 205, 217, 219, 225, 236, 259, 261, 286, 296, 299, 316, 317, 342, 350, 354, 373, 394, 400, 458, 476, 486, 505, 537, 562, 568, 581, 582, 585, 605, 626, 626, 740, 746, 938, 959, 1004, 1013, 1026, 1033, 1075, 1102, 1109, 1117, 1126, 1136, 1174, 1187, 1220, 1438], "q = (1/2, 0, 1/2)": [-589, 42, 70, 79, 81, 86, 92, 100, 125, 127, 128, 133, 150, 157, 175, 181, 195, 206, 219, 221, 224, 238, 258, 259, 280, 299, 303, 306, 319, 333, 345, 362, 375, 396, 402, 453, 479, 483, 505, 537, 560, 562, 579, 587, 592, 612, 628, 635, 741, 742, 941, 955, 1005, 1012, 1026, 1032, 1075, 1103, 1110, 1116, 1125, 1135, 1190, 1190, 1205, 1438], "q = (1/2, 0, 0)": [-572, 46, 60, 76, 81, 85, 90, 107, 117, 123, 141, 142, 148, 155, 158, 171, 204, 211, 216, 221, 228, 249, 259, 266, 273, 296, 304, 309, 320, 345, 351, 356, 377, 388, 409, 451, 479, 483, 521, 527, 560, 561, 578, 582, 598, 602, 616, 631, 739, 752, 943, 952, 1005, 1006, 1027, 1035, 1083, 1095, 1113, 1118, 1122, 1136, 1167, 1203, 1215, 1438], "q = (0, 0, 1/2)": [-512, 54, 60, 64, 64, 86, 88, 98, 108, 110, 115, 122, 130, 144, 172, 175, 201, 206, 210, 220, 230, 241, 256, 259, 279, 290, 294, 315, 350, 350, 353, 362, 374, 403, 420, 451, 481, 487, 518, 527, 555, 562, 567, 586, 592, 609, 610, 638, 743, 753, 936, 964, 996, 1014, 1038, 1058, 1073, 1090, 1099, 1120, 1142, 1146, 1163, 1182, 1190, 1443], "q = (0, 1/2, 0)": [-499, 30, 58, 67, 72, 76, 95, 100, 101, 106, 121, 122, 144, 163, 169, 172, 180, 203, 214, 217, 221, 247, 250, 266, 273, 290, 300, 303, 344, 349, 359, 360, 384, 408, 414, 449, 478, 486, 517, 528, 557, 562, 569, 586, 588, 606, 634, 645, 744, 756, 939, 974, 1005, 1024, 1031, 1054, 1076, 1082, 1098, 1100, 1128, 1161, 1167, 1202, 1220, 1455], "q = (0, 1/2, 1/2)": [-374, 49, 51, 63, 70, 72, 87, 99, 103, 112, 128, 130, 131, 142, 162, 177, 198, 207, 210, 222, 230, 239, 258, 265, 280, 287, 298, 316, 344, 348, 352, 364, 372, 408, 420, 452, 485, 485, 518, 524, 554, 564, 569, 596, 600, 604, 612, 629, 752, 760, 943, 967, 1000, 1013, 1041, 1050, 1073, 1090, 1095, 1110, 1152, 1153, 1168, 1176, 1218, 1448]}, "dispersion_cm-1": {"(ζ, 0, 0)": {"ζ = 0": [-439, 0, 0, 0, 70, 81, 89, 97, 102, 118, 124, 131, 143, 160, 164, 177, 181, 205, 210, 217, 217, 248, 249, 274, 284, 292, 302, 337, 345, 350, 362, 367, 395, 409, 414, 453, 481, 485, 527, 528, 555, 561, 574, 584, 587, 593, 626, 630, 736, 754, 941, 957, 999, 1008, 1031, 1055, 1075, 1085, 1111, 1119, 1121, 1157, 1180, 1185, 1215, 1443], "ζ = 1/4*": [-505, 40, 61, 68, 74, 91, 94, 96, 109, 122, 123, 130, 140, 148, 170, 178, 186, 199, 217, 220, 227, 243, 257, 270, 285, 289, 305, 323, 336, 346, 361, 363, 372, 402, 411, 453, 479, 486, 521, 530, 557, 562, 575, 585, 585, 603, 618, 635, 737, 754, 942, 957, 1000, 1008, 1032, 1043, 1086, 1093, 1096, 1121, 1128, 1145, 1166, 1195, 1217, 1440], "ζ = 1/2": [-572, 46, 60, 76, 81, 85, 90, 107, 117, 123, 141, 142, 148, 155, 158, 171, 204, 211, 216, 221, 228, 249, 259, 266, 273, 296, 304, 309, 320, 345, 351, 356, 377, 388, 409, 451, 479, 483, 521, 527, 560, 561, 578, 582, 598, 602, 616, 631, 739, 752, 943, 952, 1005, 1006, 1027, 1035, 1083, 1095, 1113, 1118, 1122, 1136, 1167, 1203, 1215, 1438]}, "(0, ζ, 0)": {"ζ = 0": [-520, 0, 0, 0, 70, 81, 81, 100, 102, 115, 118, 136, 143, 161, 177, 178, 181, 205, 213, 217, 219, 244, 248, 266, 274, 293, 298, 302, 345, 346, 351, 362, 382, 409, 413, 453, 481, 486, 517, 528, 555, 562, 574, 587, 589, 605, 630, 648, 736, 754, 941, 974, 1008, 1024, 1033, 1055, 1075, 1083, 1097, 1111, 1120, 1157, 1172, 1180, 1233, 1456], "ζ = 1/4*": [-509, 21, 37, 59, 67, 74, 84, 100, 101, 110, 117, 136, 146, 163, 169, 175, 181, 204, 213, 217, 220, 245, 250, 268, 271, 291, 300, 301, 344, 348, 355, 362, 383, 408, 413, 451, 480, 486, 517, 528, 556, 562, 571, 586, 589, 606, 631, 647, 740, 755, 940, 974, 1006, 1024, 1032, 1055, 1076, 1082, 1096, 1105, 1125, 1159, 1170, 1189, 1228, 1455], "ζ = 1/2": [-499, 30, 58, 67, 72, 76, 95, 100, 101, 106, 121, 122, 144, 163, 169, 172, 180, 203, 214, 217, 221, 247, 250, 266, 273, 290, 300, 303, 344, 349, 359, 360, 384, 408, 414, 449, 478, 486, 517, 528, 557, 562, 569, 586, 588, 606, 634, 645, 744, 756, 939, 974, 1005, 1024, 1031, 1054, 1076, 1082, 1098, 1100, 1128, 1161, 1167, 1202, 1220, 1455]}, "(0, 0, ζ)": {"ζ = 0": [-518, 0, 0, 0, 70, 81, 83, 101, 102, 116, 118, 143, 143, 162, 177, 181, 189, 205, 212, 217, 219, 242, 248, 271, 274, 293, 302, 309, 345, 350, 356, 362, 383, 409, 413, 453, 481, 487, 515, 528, 555, 562, 574, 583, 587, 596, 620, 630, 748, 754, 941, 960, 1002, 1008, 1041, 1055, 1075, 1082, 1106, 1111, 1137, 1157, 1164, 1180, 1191, 1444], "ζ = 1/4*": [-515, 32, 35, 55, 68, 76, 88, 94, 108, 110, 122, 131, 135, 160, 171, 177, 196, 209, 212, 214, 225, 241, 253, 264, 278, 291, 298, 313, 347, 351, 354, 362, 379, 405, 417, 452, 481, 487, 517, 528, 555, 562, 570, 584, 590, 601, 616, 634, 745, 753, 938, 962, 999, 1011, 1039, 1057, 1074, 1086, 1103, 1116, 1137, 1154, 1163, 1181, 1190, 1443], "ζ = 1/2": [-512, 54, 60, 64, 64, 86, 88, 98, 108, 110, 115, 122, 130, 144, 172, 175, 201, 206, 210, 220, 230, 241, 256, 259, 279, 290, 294, 315, 350, 350, 353, 362, 374, 403, 420, 451, 481, 487, 518, 527, 555, 562, 567, 586, 592, 609, 610, 638, 743, 753, 936, 964, 996, 1014, 1038, 1058, 1073, 1090, 1099, 1120, 1142, 1146, 1163, 1182, 1190, 1443]}}, "density_of_states": {"bin_width_cm-1": 100, "percent_of_modes": [10, 14, 14, 11, 7, 11, 4, 3, 0, 3, 9, 9, 1, 0, 2], "percent_imaginary": 1.5}, "mean_frequency_cm-1": null, "zero_point_energy_meV_per_atom": null, "vibrational_entropy_J_per_K_mol_atoms": null, "isochoric_heat_capacity_J_per_K_mol_atoms": null}, "ground_state": {"method": "r²SCAN", "program": "our DFT code", "energy_above_hull_meV_per_atom": 0, "magnetic_order": "none"}, "notes_on_the_results": {"notes": ["There are imaginary modes at 8 of the 8 wavevectors that were calculated. The lowest calculated mode is 621i cm⁻¹ at q = (1/2, 1/2, 0). It has 70% of its kinetic energy on H, 16% on P and 12% on O. H moves furthest. So the crystal would distort at 0 K, unless zero-point motion prevents it. Heat can make such a structure stable, which harmonic phonons can't show.", "The sums over the modes don't count as values, since they need every mode to be real. With every imaginary mode, which is 1.5% of all, taken as a real one of the same size, the sums over the zone give a mean frequency of 517 cm⁻¹, a zero-point energy of 96.2 meV per atom, and at 298 K an entropy of 17.0 and a heat capacity of 15.8 J/(K·mol of atoms). The lowest gap in the spectrum runs from 438 to 448 cm⁻¹."]}, "run_times": {"this_property": ["Our DFT code, r²SCAN single point, 73 runs (22 atoms, 48 k-points): 16 to 27 s each on 4 vCPUs (AMD EPYC), summing to 27 min.", "Our DFT code, r²SCAN single point, 240 runs (44 atoms, 24 k-points): 11 to 26 s each on 16 vCPUs (AMD EPYC), summing to 66 min.", "Our DFT code, r²SCAN DFPT permittivity and Born charges with their ground state (22 atoms, 40 k-points, further k-points of its own for the field's response): 18 s on 16 vCPUs (AMD EPYC).", "phonopy, phonon spectrum and thermal properties from given force constants (22 atoms): 39 s on 4 vCPUs (Intel Xeon).", "phonopy, phonon density of states from given force constants (22 atoms): 11 s on 4 vCPUs (Intel Xeon).", "phonopy, phonon dispersion from given force constants (22 atoms): 2 s on 4 vCPUs (Intel Xeon).", "Together these used 20 vCPU-hours."]}}